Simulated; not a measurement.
{"series": "Loss of tBu from Mg(tBu)Z as a radical, in the gas", "what_changes": "the ligand Z, which stays", "about": "These values are gathered from the members' own records, and the series may have further members that aren't given here. A pair of members is compared in the methods that have both. The methods disagree on it if two put it in opposite orders, each by more than any stated margin, and it's otherwise too close to tell if one is within that margin. Signs are counted likewise. A percentage is null where the mean size is within the margin. Agreement between methods doesn't show that they're right.", "quantities": [{"quantity": "the reaction's enthalpy at 298 K, in kJ/mol", "methods_and_checks": ["Single points, in Gaussian bases, on PBE0-D3(BJ) structures, with shared vibrational and spin–orbit terms. CCSD(T) is in a triple-zeta basis, with MP2's correction to quadruple zeta. A member may never have been made. The check that follows covers only the members that are marked as within it. On 36 measured main-group bond enthalpies (nearly all to H, halogens or alkyls, and none of them to Ga or In), ωB97M-V is off by a mean of 10 kJ/mol (3.1%), and passes the marks that were set beforehand."], "members": [{"member": "MgCp(tBu) (Z = Cp)", "ωB97M-V": 215.3, "PBE0-D3(BJ)": 186.3, "r²SCAN-D4": 172.1, "ωB97M(2)": 204.1, "CCSD(T)": 212.1}, {"member": "Mg(tBu)2 (Z = tBu, tert-butyl)", "ωB97M-V": 191.2, "PBE0-D3(BJ)": 165.5, "r²SCAN-D4": 153.3, "ωB97M(2)": 193.2, "CCSD(T)": 198.2}, {"member": "Mg(tBu)Cl (Z = Cl)", "ωB97M-V": 207.0, "PBE0-D3(BJ)": 180.7, "r²SCAN-D4": 166.0, "ωB97M(2)": 197.7, "CCSD(T)": 207.2}], "agreement": {"margin": 4.0, "all methods": {"on_each_member's_sign": {"agree": 3, "disagree": 0}, "on_each_pair's_order": {"agree": 3, "disagree": 0}}, "PBE0-D3(BJ) against ωB97M-V": {"on_each_member's_sign": {"agree": 3, "disagree": 0}, "on_each_pair's_order": {"agree": 3, "disagree": 0}, "mean_difference": -27.0, "mean_absolute_difference_as_percent_of_the_mean_size": 13.2, "mean_absolute_difference_in_changes_between_members_as_percent_of_their_mean_size": 13.7}, "r²SCAN-D4 against ωB97M-V": {"on_each_member's_sign": {"agree": 3, "disagree": 0}, "on_each_pair's_order": {"agree": 3, "disagree": 0}, "mean_difference": -40.7, "mean_absolute_difference_as_percent_of_the_mean_size": 19.9, "mean_absolute_difference_in_changes_between_members_as_percent_of_their_mean_size": 22.0}, "ωB97M(2) against ωB97M-V": {"on_each_member's_sign": {"agree": 3, "disagree": 0}, "on_each_pair's_order": {"agree": 3, "disagree": 0}, "mean_difference": -6.17, "mean_absolute_difference_as_percent_of_the_mean_size": 3.7, "mean_absolute_difference_in_changes_between_members_as_percent_of_their_mean_size": 54.8}, "CCSD(T) against ωB97M-V": {"on_each_member's_sign": {"agree": 3, "disagree": 0}, "on_each_pair's_order": {"agree": 3, "disagree": 0}, "mean_difference": 1.33, "mean_absolute_difference_as_percent_of_the_mean_size": 1.7, "mean_absolute_difference_in_changes_between_members_as_percent_of_their_mean_size": 42.3}}}, {"quantity": "the length of the bond that breaks, in Å", "methods_and_checks": ["Relaxed in PBE0-D3(BJ), in the DFT code. On 33 measured gas-phase bond lengths, PBE0-D3(BJ) is off by a mean of 0.009 Å (0.5%), and passes the marks that were set beforehand."], "members": [{"member": "MgCp(tBu) (Z = Cp)", "PBE0-D3(BJ)": 2.115}, {"member": "Mg(tBu)2 (Z = tBu, tert-butyl)", "PBE0-D3(BJ)": 2.13}, {"member": "Mg(tBu)Cl (Z = Cl)", "PBE0-D3(BJ)": 2.111}]}]}